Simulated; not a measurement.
{"formula": "CaAg2Al5", "space_group": "Immm", "property": "plasma frequency and Fermi velocity", "method": {"name": "r²SCAN", "program": "The DFT code and BoltzTraP2 26.3.1", "known_error": "In our tests on 28 metals, its plasma frequencies missed the measured ones by 13% in the median and were mostly too high, most of all in the magnets Fe and FeSn, at 1.7 and 2.6 times the measured."}, "notes": ["BoltzTraP2 interpolated the bands from 244 irreducible k-points. The sums over the Fermi surface are at 300 K, without spin–orbit coupling. The plasma frequency is Drude's, unscreened. All electrons are taken to have one mean free path λ, which isn't calculated. Correlations that make electrons heavier are left out."], "structure": {"cell": {"a": 4.075, "b": 7.523, "c": 9.971}, "sites": [["Ca", "2a", 0, 0, 0], ["Ag", "4j", 0.5, 0, 0.2434], ["Al", "2d", 0.5, 0, 0.5], ["Al", "8l", 0, 0.185, 0.3576]], "relaxed_in": "r²SCAN", "starting_structure": "a calculated one from the Open Quantum Materials Database"}, "values": {"plasma_frequency_eV": 5.48, "rms_fermi_velocity_1e5_m_per_s": 9.1, "resistivity_times_mean_free_path_1e-16_ohm_m2": 15.7, "lowest_plasma_frequency_eV": 4.78, "highest_plasma_frequency_eV": 6.54, "resistivity_times_mean_free_path_along_best_axis_1e-16_ohm_m2": 11.3, "resistivity_times_mean_free_path_along_worst_axis_1e-16_ohm_m2": 20.0}, "ground_state": {"method": "r²SCAN", "program": "dft", "energy_above_hull_meV_per_atom": 34, "magnetic_order": "none"}, "notes_on_the_results": {"notes": ["The plasma frequency is 6.54 eV along a, 4.94 along c and 4.78 along b, with a root mean square of 5.48. On their own k-mesh, these sums have 0.26 states per eV and atom at the Fermi level.", "The resistivity times λ is 11.3 × 10⁻¹⁶ Ω m² along a, 19.2 along c and 20.0 along b, with a harmonic mean of 15.7."]}, "run_times": {"this_property": ["r²SCAN single point with band energies (8 atoms, 288 k-points, bands at 98 k-points): 15 s on 4 vCPUs (AMD EPYC).", "r²SCAN single point with band energies, 2 runs (8 atoms, 288 k-points): 8 s (bands at 244 k-points) and 12 s (bands at 320 k-points) on 16 vCPUs.", "BoltzTraP2, band interpolation and Boltzmann transport, 2 runs (8 atoms, 4 bands): 11 s (98 irreducible k-points) and 13 s (244 irreducible k-points) on 4 vCPUs (Intel Xeon).", "Together these used 7.9 vCPU-minutes."]}}